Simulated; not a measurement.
{"series": "Capture at the (+1/0) level of defects on a site of N in bulk hexagonal BN", "what_changes": "the atom that is put in", "about": "These values are gathered from the members' own records, and the series may have further members that aren't given here. A pair of members is compared in the methods that have both. The methods disagree on it if two put it in opposite orders, each by more than any stated margin, and it's otherwise too close to tell if one is within that margin. Signs are counted likewise. A percentage is null where the mean size is within the margin. Agreement between methods doesn't show that they're right.", "quantities": [{"quantity": "the level above the valence band, in eV", "methods_and_checks": ["DFT, in supercells of 120 to 224 sites, with the screened hybrid HSE06, r²SCAN with 1/ε∞ of exact exchange (DD-r²SCAN), the middle-range hybrid HISS and plain r²SCAN. Each has its own band edges and its own curves, along the line between the two charges' minima. A small v is a vacancy. HSE06's levels passed their lab check, missing 55 measured ones, mostly in Si, Ge and GaN, by 0.13 eV on average (10% of the gap), while HISS's and r²SCAN's failed it. HSE06's differences within a host missed by 0.14 eV, nearly their own mean size, its only three in oxides were about 0.4 eV too shallow, and no gate oxide or silicon nitride was checked."], "members": [{"member": "v_N", "note": "Its own record has further notes.", "HSE06": 3.36, "DD-r²SCAN": 3.96, "HISS": 3.89, "r²SCAN": 2.74}, {"member": "B_N", "note": "Its own record has further notes.", "HSE06": 0.58, "DD-r²SCAN": 1.05, "HISS": 0.7, "r²SCAN": 0.26}, {"member": "C_N", "note": "It's outside the gap in r²SCAN.", "HSE06": 0.07, "DD-r²SCAN": 0.4, "HISS": 0.21, "r²SCAN": -0.17}, {"member": "O_N", "note": "Its own record has further notes.", "HSE06": 4.81, "DD-r²SCAN": 5.37, "HISS": 5.32, "r²SCAN": 4.16}], "agreement": {"margin": 0.03, "all methods": {"on_each_member's_sign": {"agree": 3, "disagree": 1}, "on_each_pair's_order": {"agree": 6, "disagree": 0}}, "DD-r²SCAN against HSE06": {"on_each_member's_sign": {"agree": 4, "disagree": 0}, "on_each_pair's_order": {"agree": 6, "disagree": 0}, "mean_difference": 0.49, "mean_absolute_difference_as_percent_of_the_mean_size": 22.2, "mean_absolute_difference_in_changes_between_members_as_percent_of_their_mean_size": 5.3}, "HISS against HSE06": {"on_each_member's_sign": {"agree": 4, "disagree": 0}, "on_each_pair's_order": {"agree": 6, "disagree": 0}, "mean_difference": 0.325, "mean_absolute_difference_as_percent_of_the_mean_size": 14.7, "mean_absolute_difference_in_changes_between_members_as_percent_of_their_mean_size": 9.4}, "r²SCAN against HSE06": {"on_each_member's_sign": {"agree": 3, "disagree": 1}, "on_each_pair's_order": {"agree": 6, "disagree": 0}, "mean_difference": -0.457, "mean_absolute_difference_as_percent_of_the_mean_size": 20.7, "mean_absolute_difference_in_changes_between_members_as_percent_of_their_mean_size": 9.0}}}, {"quantity": "the mean of the two charges' relaxation energies, in eV", "methods_and_checks": ["DFT, in supercells of 120 to 224 sites, with the screened hybrid HSE06, r²SCAN with 1/ε∞ of exact exchange (DD-r²SCAN), the middle-range hybrid HISS and plain r²SCAN. Each has its own band edges and its own curves, along the line between the two charges' minima. A small v is a vacancy. These missed their lab check: 20 in HSE06, mostly in GaN, were too large by 0.17 eV on average (53% of their mean), as an offset and not a factor, though changes within a host were good to 28%."], "members": [{"member": "v_N", "note": "Its own record has further notes.", "HSE06": 0.72, "DD-r²SCAN": 0.88, "HISS": 0.91, "r²SCAN": 0.72}, {"member": "B_N", "note": "Its own record has further notes. r²SCAN's rests on an extended curve.", "HSE06": 1.07, "DD-r²SCAN": 1.17, "HISS": 1.23, "r²SCAN": 0.95}, {"member": "C_N", "HSE06": 0.23, "DD-r²SCAN": 0.27, "HISS": 0.31, "r²SCAN": 0.17}, {"member": "O_N", "note": "Its own record has further notes. r²SCAN's rests on an extended curve. In HSE06 and HISS the relaxation energy of O_N(0) is from a calculated point that the curves leave out, where the carrier has partly spread.", "HSE06": 1.03, "DD-r²SCAN": 1.25, "HISS": 1.22}]}, {"quantity": "the classical barrier to capturing a hole, in eV, where the level is in the gap and the curves give one under 2.5", "methods_and_checks": ["DFT, in supercells of 120 to 224 sites, with the screened hybrid HSE06, r²SCAN with 1/ε∞ of exact exchange (DD-r²SCAN), the middle-range hybrid HISS and plain r²SCAN. Each has its own band edges and its own curves, along the line between the two charges' minima. A small v is a vacancy. These missed their lab check: half of 16 in HSE06 were 0.12 to 2.3 eV where the measured activation energy is under 0.09, so a high one doesn't show that the real capture is slow."], "members": [{"member": "v_N", "note": "Its own record has further notes."}, {"member": "B_N", "note": "Its own record has further notes. DD-r²SCAN's rests on an extended curve.", "HSE06": 0.03, "HISS": 0.0}, {"member": "C_N", "HSE06": 0.03, "DD-r²SCAN": 0.02, "HISS": 0.01}, {"member": "O_N", "note": "Its own record has further notes."}]}]}